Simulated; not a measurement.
{"formula": "LaAu4InAl2", "space_group": "R-3m", "property": "Mössbauer parameters", "of": {"nucleus": "197Au"}, "method": {"name": "r²SCAN", "program": "dft", "known_error": "Those of linear gold(I) were 11 to 38% too small, and those of square-planar gold(III) up to 1.9 mm/s off, most of all where the measured one is near zero."}, "notes": ["Spin–orbit coupling is left out, which can move the gradients at and beside Au and In. In our tests it moved some heavy elements' by next to nothing, and Bi's in Bi₂Se₃ by over half.", "The line was fitted to shifts from −1.47 to +2.45 mm/s, so one outside that range may be further off."], "caution": "Some of these results are doubtful; see the notes after them.", "values": {"sites": {"Au1": {"isomer_shift_mm_per_s": null, "quadrupole_splitting_mm_per_s": 0.9, "Vzz_1e21_V_per_m2": 8.46, "asymmetry": 0, "Vzz_axis": "along c"}, "Au2": {"isomer_shift_mm_per_s": null, "quadrupole_splitting_mm_per_s": 0.42, "Vzz_1e21_V_per_m2": 3.93, "asymmetry": 0, "Vzz_axis": "along c"}}}, "structure": {"cell": {"a": 4.373, "c": 30.158}, "sites": [["La", "3a", 0, 0, 0], ["Au", "6c", 0, 0, 0.1178], ["Au", "6c", 0, 0, 0.3974], ["In", "3b", 0, 0, 0.5], ["Al", "6c", 0, 0, 0.2456]], "relaxed_in": "r²SCAN", "starting_structure": "a calculated one from the Alexandria database"}, "ground_state": {"method": "r²SCAN", "program": "dft", "energy_above_hull_meV_per_atom": 94, "magnetic_order": "none"}, "notes_on_the_results": {"notes": ["The parameters are for atoms at rest. Velocities are for the γ ray of 77.3 keV. The splitting has the sign of eQVzz, for the ground level's tabulated quadrupole moment Q of +547 mb (Stone, IAEA, INDC(NDS)-0833, 2021). A site's number counts its element's sites in the structure's order.", "At Au1 the isomer shift comes out as +3.42 mm/s.", "At Au2 the isomer shift comes out as +5.95 mm/s.", "At Au2, a coarser mesh of k-points changes the quadrupole splitting by 0.02 mm/s.", "By Löwdin's projections in the DFT code, Au1's d orbitals hold 9.63 electrons, and dxy + dx²−y² − (dxz + dyz)/2 − dz² is −0.06, with z along the axis of Vzz; Au2's d orbitals hold 9.57 electrons, and dxy + dx²−y² − (dxz + dyz)/2 − dz² is −0.04, with z along the axis of Vzz. These counts move charge from anions to cations, so they compare only between sites with like neighbours, and to about 0.03 electron. A positive imbalance makes Vzz more positive, but uneven p orbitals, which aren't counted, often outweigh it.", "The isomer shift is against a source in Pt, from the density at the nucleus by a straight line that is fitted to the measured shifts of 12 sites. It misses those by nearly a fifth of their range, so the shift isn't given as a value."]}, "run_times": {"this_property": ["r²SCAN single point with electric field gradients (8 atoms, 2,700 k-points): 1.8 min on 4 vCPUs (Intel Xeon).", "r²SCAN single point with electric field gradients on a coarser k-mesh as a check (8 atoms, 1,350 k-points): 25 s on 4 vCPUs (Intel Xeon).", "r²SCAN single point (8 atoms, 675 k-points): 27 s on 4 vCPUs (Intel Xeon).", "Together these used 11 vCPU-minutes."]}}